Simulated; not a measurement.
{"formula": "Ca2YVO6", "space_group": "P2_1/c", "property": "electric field gradients and quadrupole couplings", "method": {"name": "r²SCAN", "program": "dft", "known_error": "In our tests on 74 crystals, 83 quadrupole couplings of various elements lay typically 10% from the measured ones, and within 25% four times in five, though small ones can be far off."}, "notes": ["The gradients are for atoms at rest. Vzz is the tensor's principal value of largest size. A coupling is the size of eQVzz/h, for the isotope's tabulated quadrupole moment Q (Stone, IAEA, INDC(NDS)-0833, 2021). A site's number counts its element's sites in the structure's order.", "The remaining notes are on the crystal's structure and ground state.", "In our tests on thirteen oxides of pentavalent V, the gap in r²SCAN was from 13% narrower than the measured one to 30% wider, and more often wider."], "caution": "Some of these results are doubtful; see the notes after them.", "structure": {"cell": {"a": 5.474, "b": 5.692, "c": 9.544, "beta": 124.45}, "sites": [["Ca", "4e", 0.264, 0.0557, 0.7481], ["Y", "2a", 0, 0, 0], ["V", "2d", 0.5, 0, 0.5], ["O", "4e", 0.1702, 0.0392, 0.2732], ["O", "4e", 0.2727, 0.6815, 0.05], ["O", "4e", 0.3837, 0.2238, 0.0601]], "relaxed_in": "r²SCAN", "starting_structure": "a guess, made by putting other elements into a known structure and scaling its cell"}, "values": {"sites": {"Ca": {"Vzz_1e21_V_per_m2": -2.46, "asymmetry": 0.49, "isotope": "43Ca", "quadrupole_coupling_size_MHz": 2.43, "highest_NQR_line_MHz": 0.508}, "Y": {"Vzz_1e21_V_per_m2": 2.36, "asymmetry": 0.85}, "V": {"Vzz_1e21_V_per_m2": -1.3, "asymmetry": 0.86, "Vzz_axis": "at 15° to its shortest bond (to O)", "isotope": "51V", "quadrupole_coupling_size_MHz": 1.64, "highest_NQR_line_MHz": 0.323}, "O1": {"Vzz_1e21_V_per_m2": 2.37, "asymmetry": 0.34, "isotope": "17O", "quadrupole_coupling_size_MHz": 1.47, "highest_NQR_line_MHz": 0.431}, "O2": {"Vzz_1e21_V_per_m2": -1.79, "asymmetry": 0.65, "isotope": "17O", "quadrupole_coupling_size_MHz": 1.11, "highest_NQR_line_MHz": 0.311}, "O3": {"Vzz_1e21_V_per_m2": -2.44, "asymmetry": 0.89, "isotope": "17O", "quadrupole_coupling_size_MHz": 1.51, "highest_NQR_line_MHz": 0.407}}}, "ground_state": {"method": "r²SCAN", "program": "dft", "energy_above_hull_meV_per_atom": 111, "magnetic_order": "none"}, "notes_on_the_results": {"notes": ["By Löwdin's projections, V's d orbitals hold 3.10 electrons, and dxy + dx²−y² − (dxz + dyz)/2 − dz² is −0.01, with z along the axis of Vzz. These counts move charge from anions to cations, so they compare only between sites with like neighbours, and to about 0.03 electron. A positive imbalance makes Vzz more positive, but uneven p orbitals, which aren't counted, often outweigh it.", "Where the asymmetry is near 1, Vzz's sign and axis say little."]}, "run_times": {"this_property": ["r²SCAN single point with electric field gradients (20 atoms, 160 k-points): 12 s on 16 vCPUs (AMD EPYC).", "r²SCAN single point (20 atoms, 160 k-points): 13 s on 16 vCPUs (AMD EPYC).", "Together these used 6.7 vCPU-minutes."]}}